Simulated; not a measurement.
{"formula": "BaY2Si3O10", "space_group": "P2_1/m", "property": "spin–orbit splittings at the band edges", "method": {"name": "r²SCAN with spin–orbit coupling", "program": "dft", "known_error": "In our tests on 11 semiconductors with no atom heavier than tellurium, r²SCAN's split-off energies were typically 5% under the measured ones (in Carrier and Wei, arXiv:cond-mat/0403409), while its gaps are usually too narrow, and its spin splittings have had only one test against measurement (Sakano et al., arXiv:1205.3005)."}, "notes": ["The bands, and so the gap, were made self-consistent with spin–orbit coupling, with no atom moved.", "The crystal has an inversion, which with time reversal keeps every level twofold, so no band's spins are split.", "Coordinates of k are in the reciprocal axes of the conventional cell.", "The remaining notes are on the crystal's structure and ground state.", "The gap in r²SCAN is typically 20 to 30% too narrow, by our tests."], "values": {"r²SCAN_gap_without_the_coupling_eV": 5.63, "r²SCAN_gap_with_the_coupling_eV": 5.63, "valence_top_at": "zone-boundary point k = (0, 0, 0.5)", "conduction_bottom_at": "Γ", "valence_spin_splitting_meV": 0, "valence_spin_splitting_coefficient_α_eV_Å": 0, "conduction_spin_splitting_meV": 0, "conduction_spin_splitting_coefficient_α_eV_Å": 0}, "structure": {"cell": {"a": 5.414, "b": 12.2, "c": 6.867, "beta": 106.5}, "sites": [["Ba", "2e", 0.2381, 0.25, 0.4827], ["Y", "4f", 0.1581, 0.599, 0.1842], ["Si", "2e", 0.418, 0.25, 0.0119], ["Si", "4f", 0.3045, 0.5615, 0.7135], ["O", "2e", 0.1249, 0.25, 0.8656], ["O", "2e", 0.6281, 0.25, 0.8858], ["O", "4f", 0.1032, 0.5506, 0.8514], ["O", "4f", 0.1637, 0.6229, 0.5033], ["O", "4f", 0.4326, 0.0547, 0.6903], ["O", "4f", 0.4523, 0.1428, 0.1613]], "relaxed_in": "r²SCAN", "starting_structure": "a measured one from the Crystallography Open Database"}, "ground_state": {"method": "r²SCAN", "program": "dft", "energy_above_hull_meV_per_atom": 0, "magnetic_order": "none"}, "notes_on_the_results": {"notes": ["Without the coupling, neither edge is a threefold level that lies clear of the other bands, so no split-off energy is given."]}, "run_times": {"this_property": ["r²SCAN+SOC single point with band energies (32 atoms, 24 k-points, with a search for the band edges over many further k-points): 33 s on 16 vCPUs (AMD EPYC)."]}}